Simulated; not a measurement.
{"formula": "Zr5As3S", "space_group": "P6_3/mcm", "property": "relaxed structure and formation energy", "method": {"name": "r²SCAN", "program": "dft", "known_error": "On compounds other than oxides and halides in our tests, it missed measured formation enthalpies by 0.06 eV per atom and volumes by 1.6% on average. Its competing phases and elements may have used any of our builds. Put on one zero, their energies agreed within 0.13 meV per atom in nine of ten, but about one magnetic run in fifty ended in another state."}, "notes": ["A learned potential took the relaxation's first steps, and DFT finished it. No distortion of lower symmetry was looked for, except any that an order of spins or orbitals brings, so the crystal may be unstable against one.", "The hull is built from a list of measured and predicted phases of these elements, in the same method. Most of those were relaxed by a learned potential and then loosely by DFT, which in a few left the potential's cell as it was.", "In our tests the cohesive energies of 22 transition metals missed by 0.4 eV per atom on average, and a compound carries its elements' errors in proportion.", "The states at the Fermi level are averaged over about 0.1 eV.", "A label such as Zr1 counts that element's sites, in the structure's order.", "Our list of phases has no other structure of this formula, so none was compared."], "structure": {"cell": {"a": 8.048, "c": 5.948}, "sites": [["Zr", "4d", "1/3", "2/3", 0], ["Zr", "6g", 0.2597, 0, 0.25], ["As", "6g", 0.6049, 0, 0.25], ["S", "2b", 0, 0, 0]], "relaxed_in": "r²SCAN", "before_relaxation": {"source": "a guess, made by putting other elements into another crystal's structure, and relaxing or resizing it with learned potentials", "space_group": "P6_3/mcm", "cell": {"a": 8.078, "c": 5.957}, "sites": [["Zr", "4d", "1/3", "2/3", 0], ["Zr", "6g", 0.2642, 0, 0.25], ["As", "6g", 0.6066, 0, 0.25], ["S", "2b", 0, 0, 0]]}}, "values": {"formation_energy_eV_per_atom": -1.278, "energy_above_hull_meV_per_atom": 98, "cohesive_energy_eV_per_atom": 5.72, "band_gap_eV": 0.0, "states_at_fermi_level_per_eV_per_atom": 0.49, "unenhanced_sommerfeld_coefficient_mJ_per_K2_per_mol_of_atoms": 1.16, "density_g_per_cm3": 7.1, "volume_Å3_per_atom": 18.54, "magnetic_order": "none", "dimensions_of_bonding": 3, "is_polar": false, "nearest_neighbours_Å": {"Zr–S": 2.57, "Zr–As": 2.78}, "neighbours": {"Zr1": "6 As at 2.88 Å and 8 Zr (2 at 2.97 and 6 at 3.37 Å) [ZrAs₆ octahedron, angles 73 to 98°]", "Zr2": "2 S at 2.57 Å, 5 As (1 at 2.78, 2 at 2.80 and 2 at 3.17 Å) and 10 Zr (4 at 3.37, 2 at 3.62 and 4 at 3.63 Å) [distorted ZrS₂As₅ pentagonal bipyramid]", "As": "9 Zr at 2.78 to 3.17 Å", "S": "6 Zr at 2.57 Å"}, "lowest_mixture_of_other_formulas": [{"formula": "Zr3As2", "space_group": "Pnma", "share_of_atoms": 0.556, "formation_energy_eV_per_atom": -1.201, "structure_is_from": "the Materials Project"}, {"formula": "ZrAs", "space_group": "P6_3/mmc", "share_of_atoms": 0.222, "formation_energy_eV_per_atom": -1.332, "structure_is_from": "the Materials Project"}, {"formula": "ZrS", "space_group": "P-6m2", "share_of_atoms": 0.222, "formation_energy_eV_per_atom": -1.859, "structure_is_by_analogy": true}], "energy_above_that_mixture_meV_per_atom": 98}, "notes_on_the_results": {"notes": ["Through its 6 As, Zr1 shares faces with 8 Zr, edges with 3 Zr, and corners with 18 Zr (Zr–As–Zr 126 to 146°). Through its 5 As and 2 S, Zr2 shares faces with 10 Zr, edges with 2 Zr, and corners with 16 Zr.", "The formation energy is relative to ω-Zr (lower in r²SCAN than its usual form), black As (not its usual form) and orthorhombic S₈.", "The relaxed crystal is itself among the listed phases, one built by analogy with a form of Zr₅Sb₃S.", "No lower state came from starting with parallel spins."]}, "run_times": {"relaxation_and_ground_state": ["The learned potential PET-MAD, first guess at the structure, which DFT may not use (18 atoms): 10 s on 4 vCPUs (AMD EPYC).", "r²SCAN single point, 3 runs (18 atoms): from 20 s (150 k-points, light settings) to 39 s (324 k-points) on 4 vCPUs (Intel Xeon), summing to 97 s.", "r²SCAN single point, 2 runs (18 atoms, 150 k-points, spin-polarised, light settings): 8 to 9 s each on 16 vCPUs (Intel Xeon).", "r²SCAN relaxation (18 atoms, 175 k-points, 6 steps): 17 s on 16 vCPUs (Intel Xeon).", "r²SCAN single point with band energies (18 atoms, 175 k-points, bands at 78 k-points): 18 s on 16 vCPUs (Intel Xeon).", "Together these used 21 vCPU-minutes."]}}